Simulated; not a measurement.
{"formula": "BiNbO4", "space_group": "C2/c", "property": "dielectric response", "method": {"name": "r²SCAN perturbation theory, at 0 K", "program": "dft", "known_error": "In our tests of r²SCAN on salts of Pb or Bi, without spin–orbit coupling, the static permittivity was typically 17% from the measured one and up to 68% (12 crystals), and no electronic permittivity under 10 was compared with a measurement."}, "notes": ["The indices and the reflectance, at normal incidence, hold well below the gap and above the vibrations, and the polarisability is by Clausius and Mossotti's relation. A single permittivity is a mean over directions, and the single index and the reflectance follow from the mean electronic permittivity. The principal indices are listed lowest first, and the birefringence is their spread.", "Tensors have x along a and y in the plane of a and b, and a Born tensor is that of the atom at its site's listed position, with a row for each direction of the field. An element's sites are numbered in the structure's order.", "The listed frequencies are harmonic, at Γ and transverse, with each degenerate set given once. Stability away from Γ wasn't calculated.", "The remaining notes are on the crystal's structure and ground state.", "With spin–orbit coupling a gap in r²SCAN is usually too narrow, so it needn't be nearer the real one than the gap without."], "caution": "Some of these results are doubtful; see the notes after them.", "values": {"static_permittivity": 60.0, "electronic_permittivity": 6.14, "ionic_permittivity": 53.8, "refractive_index": 2.48, "principal_refractive_indices": [2.374, 2.478, 2.58], "birefringence": 0.207, "reflectance_below_the_gap": 0.181, "electronic_polarisability_Å3_per_formula_unit": 11.9, "static_permittivity_tensor": [[73.0, 0, 2.1], [0, 46.3, 0], [2.1, 0, 60.6]], "electronic_permittivity_tensor": [[6.56, 0, -0.2], [0, 5.63, 0], [-0.2, 0, 6.24]], "born_charges_e": [{"site": "Bi", "mean": 5.54, "tensor": [[5.73, 0, 0.3], [0, 5.33, 0], [0.83, 0, 5.57]]}, {"site": "Nb", "mean": 6.32, "tensor": [[6.86, 0, -0.95], [0, 5.63, 0], [-1.42, 0, 6.46]]}, {"site": "O1", "mean": -3.02, "tensor": [[-4.31, 1.29, 0.43], [0.95, -3.05, -0.94], [0.45, -1.07, -1.7]]}, {"site": "O2", "mean": -2.91, "tensor": [[-1.99, -0.07, -0.11], [-0.06, -2.43, -0.55], [-0.15, -0.54, -4.31]]}], "infrared_active_frequencies_cm-1": [83, 98, 118, 150, 182, 237, 251, 274, 329, 376, 492, 525, 576, 593, 757], "permittivity_that_each_adds": [9.93, 16.4, 16.7, 1.98, 0.02, 1.95, 0.13, 1.21, 1.09, 0.89, 0.04, 1.66, 1.2, 0.59, 0.03], "other_optical_frequencies_cm-1": [68, 75, 75, 166, 179, 208, 216, 242, 309, 324, 334, 366, 402, 435, 573, 591, 632, 759], "highest_polar_longitudinal_frequency_cm-1": 790}, "measured": ["Measured on BiNbO4 (Pnna): highest zone-centre phonon 894 cm⁻¹ (powder, Raman scattering at room temperature).", "Measured on BiNbO4 (Pnna): static permittivity 41 (ceramic, sintered at 920 C with ZnO-B2O3 aid, microwave frequency).", "Measured on NbBiO4 (Pnna): static permittivity 42 (with 0.75 wt% of V₂O₅ added, by microwave dielectric measurement, on a polycrystal over 94% dense).", "Measured on BiNbO4 (Pnna): static permittivity 42.7 (ceramic, microwave, with 0.8 wt% V2O5 sintering aid, sintered 960 C)."], "structure": {"cell": {"a": 7.176, "b": 11.265, "c": 5.112, "beta": 130.09}, "sites": [["Bi", "4e", 0, 0.134, 0.25], ["Nb", "4e", 0, 0.6002, 0.25], ["O", "8f", 0.1527, 0.2927, 0.6609], ["O", "8f", 0.2323, 0.4678, 0.1996]], "relaxed_in": "r²SCAN", "starting_structure": "a calculated one from the Alexandria database"}, "ground_state": {"method": "r²SCAN", "program": "dft", "energy_above_hull_meV_per_atom": 18, "magnetic_order": "none"}, "notes_on_the_results": {"notes": ["The k-mesh may be coarse for the vibrations. It wasn't refined further, since a small error in their forces would change the static permittivity by under 4%.", "Of the 53.8 that the ions add to the mean permittivity, 16.7 comes from the vibration at 118 cm⁻¹ (kinetic energy 63% O and 31% Bi), 16.4 from that at 98 cm⁻¹ (39% Bi, 36% O and 25% Nb) and 9.93 from that at 83 cm⁻¹ (42% Bi, 34% Nb and 23% O). The polar vibrations' mean frequency, weighted by what each adds and taken over inverse squares, is 109 cm⁻¹.", "The lowest optical vibration's kinetic energy is 89% Bi, and the highest one's 97% O.", "The structure's symmetry forbids piezoelectricity.", "The remaining notes are on the crystal's structure and ground state.", "The crystal lies 18 meV per atom above another structure of this formula, a measured one (COD 1532718) in space group Pnna.", "Without spin–orbit coupling, a wide gap in r²SCAN of an oxide of Bi is typically within about 10% of the measured edge of absorption."]}, "run_times": {"this_property": ["r²SCAN DFPT Γ-point phonons, permittivity and Born charges with their ground state (12 atoms, 60 k-points, further k-points of its own for the field's response): 30 s on 16 vCPUs (AMD EPYC)."]}}